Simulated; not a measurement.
{"formula": "UTiCl6", "space_group": "C2/m", "property": "altermagnetism and spin splitting", "method": {"name": "r²SCAN+U+rVV10 (U = 1.4 eV on Ti)", "program": "dft", "known_error": "Its classing of a given order agreed with a second analysis for all 137 antiferromagnets in our tests, so it is as sure as the calculated order and structure."}, "notes": ["In the calculated order, spins are parallel out to 3.75 Å, and opposed in half of the Ti–U pairs at 5.17 Å and in 3/4 at 6.33 Å. The real crystal's pattern can be another.", "The values leave out spin–orbit coupling.", "The remaining notes are on the crystal's structure and ground state.", "A partly filled 5f shell has several states in r²SCAN, and a calculation can end in one that is up to 0.1 eV per atom above the lowest, with another gap and another ranking of the magnetic orders. In our tests against measurement, r²SCAN bound uranium's fluorides and chlorides too strongly, by 0.06 to 0.24 eV per atom, and most at its highest valences.", "The moments on uranium are the spins alone, without the orbital moment, which opposes the spin and is usually as large or larger. The real moments on uranium, and their order, may be quite different, or they may vanish.", "r²SCAN puts the filled 5f levels of uranium too high and the empty ones too low, so the real gap may be much wider than r²SCAN's, as it was by 1.5 to 2 eV in our tests of three dioxides.", "r²SCAN+U+rVV10 can choose the wrong magnetic order, or give one to a crystal that really has none."], "caution": "The crystal's structure or ground state is in some doubt; see the notes after the results.", "values": {"is_altermagnet": false, "largest_spin_moment_within_a_sphere_μB": 2.14}, "structure": {"cell": {"a": 6.427, "b": 10.948, "c": 6.347, "beta": 108.01}, "sites": [["U", "2a", 0, 0, 0], ["Ti", "2d", 0, 0.5, 0.5], ["Cl", "4i", 0.2527, 0, 0.7372], ["Cl", "8j", 0.2303, 0.3383, 0.741]], "relaxed_in": "r²SCAN+U+rVV10 (U = 1.4 eV on Ti)", "starting_structure": "a calculated one from the Alexandria database"}, "ground_state": {"method": "r²SCAN+U+rVV10", "program": "dft", "energy_above_hull_meV_per_atom": 77, "magnetic_order": "antiferromagnetic"}, "notes_on_the_results": {"notes": ["It isn't an altermagnet, since a translation takes one spin's atoms to the other's, which makes the two spins' bands the same at every k-point. None of the orders that were searched is one.", "The remaining notes are on the crystal's structure and ground state.", "The ground state's band edges weren't searched for again with spin–orbit coupling, so its gap with that may be too wide."]}}